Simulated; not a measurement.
{"formula": "Ta4CoNi", "space_group": "I422", "property": "electric field gradients and quadrupole couplings", "method": {"name": "r²SCAN", "program": "our DFT code", "known_error": "In our tests on 74 crystals, 83 quadrupole couplings of various elements lay typically 10% from the measured ones, and within 25% four times in five, though small ones can be far off."}, "notes": ["The gradients are for atoms at rest. Vzz is the tensor's principal value of largest size. A coupling is the size of eQVzz/h, for the isotope's tabulated quadrupole moment Q (Stone, IAEA, INDC(NDS)-0833, 2021).", "Spin–orbit coupling is left out, which can move the gradients at and beside Ta. In our tests it moved some heavy elements' by next to nothing, and Bi's in Bi₂Se₃ by over half.", "The gradient at Ni is less sure than the known error says. In our repeats of gradients over 0.3 × 10²¹ V/m² that passed our other checks, our DFT code's and VASP's sizes differed by over a quarter at 17 of 48 sites of Ni and 12 of 44 of Ir, against 4% of all others."], "caution": "Some of these results are doubtful; see the notes after them.", "values": {"sites": {"Ta": {"Vzz_1e21_V_per_m2": 9.62, "asymmetry": 0.59, "isotope": "181Ta", "quadrupole_coupling_size_MHz": 737, "highest_NQR_line_MHz": 152}, "Co": {"Vzz_1e21_V_per_m2": 2.36, "asymmetry": 0.0, "Vzz_axis": "along c (towards a neighbouring Ni)", "isotope": "59Co", "quadrupole_coupling_size_MHz": 24.0, "highest_NQR_line_MHz": 5.13}, "Ni": {"Vzz_1e21_V_per_m2": 2.13, "asymmetry": 0.0, "isotope": "61Ni", "quadrupole_coupling_size_MHz": 8.36, "highest_NQR_line_MHz": 4.18}}}, "structure": {"cell": {"a": 6.134, "c": 4.902}, "sites": [["Ta", "8j", 0.1602, 0.6602, 0.25], ["Co", "2a", 0, 0, 0], ["Ni", "2b", 0, 0, 0.5]], "relaxed_in": "r²SCAN", "starting_structure": "a calculated one from the Materials Project"}, "ground_state": {"method": "r²SCAN", "program": "our DFT code", "energy_above_hull_meV_per_atom": 0, "magnetic_order": "none"}, "notes_on_the_results": {"notes": ["By Löwdin's projections, Co's d orbitals hold 7.85 electrons, and dxy + dx²−y² − (dxz + dyz)/2 − dz² is +0.08, with z along the axis of Vzz. These counts move charge from anions to cations, so they compare only between sites with like neighbours, and to about 0.03 electron. A positive imbalance makes Vzz more positive, but uneven p orbitals, which aren't counted, often outweigh it.", "At Ta and Ni, a coarser mesh of k-points may change the gradient by up to a quarter, or by 0.04 × 10²¹ V/m² where it is small."]}, "run_times": {"this_property": ["Our DFT code, r²SCAN single point with electric field gradients (6 atoms, 17×17×17 k-mesh): 20 s on 16 vCPUs (AMD EPYC).", "Our DFT code, r²SCAN single point with electric field gradients (6 atoms, 13×13×13 k-mesh): 35 s on 4 vCPUs (AMD EPYC).", "Our DFT code, r²SCAN single point (6 atoms, 10×10×10 k-mesh): 25 s on 4 vCPUs (AMD EPYC).", "Together these used 9.3 vCPU-minutes."]}}